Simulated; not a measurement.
{"formula": "Gd3Ag2Al7", "space_group": "R-3m", "property": "relaxed structure and formation energy", "method": {"name": "r²SCAN", "program": "dft", "known_error": "On alloys and other crystals with few anions or none in our tests, it missed measured formation enthalpies by 0.05 eV per atom and volumes by 1.5% on average. Its competing phases and elements may have used one too. Put on one zero, their energies agreed within 0.13 meV per atom in nine of ten, but about one magnetic run in fifty ended in another state."}, "notes": ["A learned potential took the relaxation's first steps, and DFT finished it. No distortion of lower symmetry was looked for, except any that an order of spins or orbitals brings, so the crystal may be unstable against one.", "The hull is built from a list of measured and predicted phases of these elements, in the same method. Most of those were relaxed by a learned potential and then loosely by DFT, which in a few left the potential's cell as it was.", "In our tests the cohesive energies of 22 transition metals missed by 0.4 eV per atom on average, and a compound carries its elements' errors in proportion.", "The states at the Fermi level are averaged over about 0.1 eV.", "A label such as Gd1 counts that element's sites, in the structure's order.", "The formation energy is relative to ferromagnetic hcp Gd, fcc Ag and fcc Al.", "Our list of phases has no other structure of this formula, so none was compared.", "r²SCAN can choose the wrong magnetic order in a metal."], "caution": "Some of these results are doubtful; see the notes after them.", "structure": {"cell": {"a": 5.564, "c": 26.307}, "sites": [["Gd", "3a", 0, 0, 0], ["Gd", "6c", 0, 0, 0.1425], ["Ag", "6c", 0, 0, 0.3356], ["Al", "3b", 0, 0, 0.5], ["Al", "18h", 0.1632, 0.8368, 0.2504]], "relaxed_in": "r²SCAN", "before_relaxation": {"source": "a measured one from the Crystallography Open Database", "space_group": "R-3m", "cell": {"a": 5.567, "c": 26.382}, "sites": [["Gd", "3a", 0, 0, 0], ["Gd", "6c", 0, 0, 0.1419], ["Ag", "6c", 0, 0, 0.3357], ["Al", "3b", 0, 0, 0.5], ["Al", "18h", 0.1646, 0.8354, 0.2495]]}}, "values": {"formation_energy_eV_per_atom": -0.487, "energy_above_hull_meV_per_atom": 0, "cohesive_energy_eV_per_atom": 4.07, "band_gap_eV": 0.0, "states_at_fermi_level_per_eV_per_atom": 0.34, "unenhanced_sommerfeld_coefficient_mJ_per_K2_per_mol_of_atoms": 0.8, "density_g_per_cm3": 6.19, "volume_Å3_per_atom": 19.59, "magnetic_order": "ferromagnetic", "kind_of_order_is_decided_in_this_method": false, "net_moment_μB_per_formula_unit": 22.2, "dimensions_of_bonding": 3, "is_polar": false, "nearest_neighbours_Å": {"Ag–Al": 2.68, "Al–Al": 2.72, "Gd–Al": 3.19, "Gd–Ag": 3.21}, "neighbours": {"Gd1": "6 Ag at 3.21 Å, 12 Al at 3.54 Å and 2 Gd at 3.75 Å", "Gd2": "12 Al (6 at 3.19, 3 at 3.24 and 3 at 3.27 Å) and 4 Gd (3 at 3.45 and 1 at 3.75 Å)", "Ag": "6 Al (3 at 2.68 and 3 at 2.74 Å), 3 Gd at 3.21 Å and 3 Ag at 3.21 Å", "Al1": "6 Al at 2.75 Å and 6 Gd at 3.27 Å [icosahedron]", "Al2": "2 Ag at 2.68 and 2.74 Å, 5 Al (2 at 2.72, 1 at 2.75 and 2 at 2.84 Å) and 5 Gd (2 at 3.19, 1 at 3.24 and 2 at 3.54 Å) [icosahedron]"}, "lowest_mixture_of_other_formulas": [{"formula": "GdAl2", "space_group": "Fd-3m", "share_of_atoms": 0.5, "formation_energy_eV_per_atom": -0.568, "structure_is_from": "the Materials Project"}, {"formula": "GdAg2Al3", "space_group": "P6/mmm", "share_of_atoms": 0.5, "formation_energy_eV_per_atom": -0.353, "structure_is_by_analogy": true}], "energy_above_that_mixture_meV_per_atom": -27}, "measured": ["Measured at an unlisted temperature: a = 5.567 Å and c = 26.382 Å (Journal of Alloys and Compounds 363, 243, 2004; COD 1509774). The relaxed volume is 0.4% smaller. In the measured cell, the relaxed fractional coordinates put every atom within 0.03 Å of its measured place.", "Measured: volume 19.67 Å³/atom (diffraction)."], "notes_on_the_results": {"notes": ["The relaxed crystal is itself among the listed phases, one from the Materials Project, and the Materials Project or the COD lists a sample in its space group.", "The magnetic order is undecided, since the lowest states are too close to rank with confidence."]}, "run_times": {"relaxation_and_ground_state": ["r²SCAN single point, 4 runs (12 atoms, spin-polarised): from 13 s (49 k-points) to 28 s (196 k-points, light settings) on 4 vCPUs (AMD EPYC), summing to 77 s.", "r²SCAN single point, 11 runs (spin-polarised): from 9 s (12 atoms, 256 k-points, light settings) to 54 s (48 atoms, 64 k-points, light settings) on 16 vCPUs (AMD EPYC), summing to 5.0 min.", "r²SCAN relaxation, 2 runs (spin-polarised): 14 s (12 atoms, 196 k-points, 5 steps) and 27 s (24 atoms, 96 k-points, 4 steps) on 16 vCPUs (AMD EPYC).", "r²SCAN single point with band energies (12 atoms, 392 k-points, bands at 98 k-points, spin-polarised): 18 s on 16 vCPUs (AMD EPYC).", "Together these used 1.7 vCPU-hours."]}}